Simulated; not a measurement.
{"formula": "NaAgSr2Cl6", "space_group": "R3", "property": "relaxed structure and formation energy", "method": {"name": "r²SCAN+rVV10", "program": "dft"}, "notes": ["A learned potential took the relaxation's first steps, and DFT finished it. No distortion of lower symmetry was looked for, except any that an order of spins or orbitals brings, so the crystal may be unstable against one.", "The hull is built from a list of measured and predicted phases of these elements, in the same method. Most of those were relaxed by a learned potential and then loosely by DFT, which in a few left the potential's cell as it was.", "In our tests the cohesive energies of 22 transition metals missed by 0.4 eV per atom on average, and a compound carries its elements' errors in proportion.", "A label such as Sr1 counts that element's sites, in the structure's order.", "The formation energy is relative to bcc Na, fcc Ag, fcc Sr (ferromagnetic in r²SCAN+rVV10, unlike the real metal; the moments lower that metal by about 8 meV per Sr atom) and Cl₂ molecules.", "Our list of phases has no other structure of this formula, so none was compared.", "r²SCAN+rVV10 puts Cu's and Ag's filled d levels too high, so such a compound's gap is typically 1 to 2 eV too narrow, and can close."], "structure": {"cell": {"a": 7.106, "c": 18.941}, "sites": [["Na", "3a", 0, 0, 0], ["Ag", "3a", 0, 0, 0.4985], ["Sr", "3a", 0, 0, 0.2018], ["Sr", "3a", 0, 0, 0.7005], ["Cl", "9b", 0.0238, 0.709, 0.5972], ["Cl", "9b", 0.0235, 0.3143, 0.0973]], "relaxed_in": "r²SCAN+rVV10", "before_relaxation": {"source": "a calculated one from the Alexandria database", "space_group": "R3", "cell": {"a": 7.214, "c": 19.488}, "sites": [["Na", "3a", 0, 0, 0], ["Ag", "3a", 0, 0, 0.4983], ["Sr", "3a", 0, 0, 0.2013], ["Sr", "3a", 0, 0, 0.7002], ["Cl", "9b", 0.0136, 0.7039, 0.6002], ["Cl", "9b", 0.0159, 0.3121, 0.1002]]}}, "values": {"formation_energy_eV_per_atom": -2.26, "energy_above_hull_meV_per_atom": 63, "cohesive_energy_eV_per_atom": 3.87, "band_gap_eV": 4.03, "gap_is_direct": false, "least_direct_gap_eV": 4.04, "density_g_per_cm3": 3.12, "volume_Å3_per_atom": 27.61, "magnetic_order": "none", "dimensions_of_bonding": 3, "is_polar": true, "nearest_neighbours_Å": {"Ag–Cl": 2.69, "Na–Cl": 2.71, "Sr–Cl": 2.86}, "neighbours": {"Na": "6 Cl (3 at 2.71 and 3 at 2.83 Å) [NaCl₆ octahedron, angles 82 to 98°]", "Ag": "6 Cl (3 at 2.69 and 3 at 2.86 Å) [AgCl₆ octahedron, angles 82 to 99°]", "Sr1": "6 Cl (3 at 2.86 and 3 at 2.93 Å) [SrCl₆ octahedron, angles 79 to 104°]", "Sr2": "6 Cl (3 at 2.87 and 3 at 2.91 Å) [SrCl₆ octahedron, angles 80 to 104°]", "Cl1": "1 Na at 2.71 Å, 1 Ag at 2.86 Å and 2 Sr at 2.86 and 2.91 Å", "Cl2": "1 Ag at 2.69 Å, 1 Na at 2.83 Å and 2 Sr at 2.87 and 2.93 Å"}, "shortest_distances_of_other_pairs_Å": {"Na–Sr": 3.82, "Ag–Sr": 3.83}, "lowest_mixture_of_other_formulas": [{"formula": "SrCl2", "space_group": "Pnma", "share_of_atoms": 0.6, "formation_energy_eV_per_atom": -2.932, "structure_is_by_analogy": true}, {"formula": "AgCl", "space_group": "Fm-3m", "share_of_atoms": 0.2, "formation_energy_eV_per_atom": -0.673, "structure_is_from": "the Materials Project"}, {"formula": "NaCl", "space_group": "Fm-3m", "share_of_atoms": 0.2, "formation_energy_eV_per_atom": -2.147, "structure_is_from": "the Materials Project"}], "energy_above_that_mixture_meV_per_atom": 63}, "notes_on_the_results": {"notes": ["Through its 6 Cl, Na shares a face with 1 Sr, edges with 3 Sr, and corners with 6 Ag and 3 Sr. Through its 6 Cl, Ag shares a face with 1 Sr, edges with 3 Sr, and corners with 6 Na and 3 Sr. Through its 6 Cl, Sr1 shares a face with 1 Na, edges with 3 Ag, and corners with 3 Na and 6 Sr (Sr–Cl–Sr 127°). Through its 6 Cl, Sr2 shares a face with 1 Ag, edges with 3 Na, and corners with 3 Ag and 6 Sr (Sr–Cl–Sr 127°).", "The SrCl₂ in the mixture lies 9 meV per atom below a measured form, which is in space group Fm-3m (COD 1541509).", "No moments survive from a start with parallel spins.", "The band gap is indirect, from a point near k = (0, 0, 0.3) to Γ. At their nearest, the two edges' k-points lie 0.10 Å⁻¹ apart. The least direct gap lies at Γ. Here k is in the reciprocal axes of the conventional cell."], "on_the_method": {"known_error": "On compounds with a large volume per atom in our tests, it missed measured formation enthalpies by 0.06 eV per atom and volumes by 1.7% on average. Its competing phases and elements may have used any of our builds. Put on one zero, their energies agreed within 0.13 meV per atom in nine of ten, but about one magnetic run in fifty ended in another state."}}, "run_times": {"relaxation_and_ground_state": ["The learned potential PET-MAD, first guess at the structure, which DFT may not use (10 atoms): 12 s on 4 vCPUs (AMD EPYC).", "r²SCAN+rVV10 single point, 2 runs (10 atoms): 20 s (50 k-points, spin-polarised) and 22 s (162 k-points) on 4 vCPUs (Intel Xeon).", "r²SCAN+rVV10 relaxation (10 atoms, 50 k-points, 4 steps): 15 s on 16 vCPUs (Intel Xeon).", "r²SCAN+rVV10 single point with band energies, 3 runs (10 atoms, 50 k-points): from 19 s (bands at 7 k-points) to 74 s (bands at 10 k-points) on 4 vCPUs (Intel Xeon), summing to 2.2 min.", "Together these used 16 vCPU-minutes."]}}